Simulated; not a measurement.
{"formula": "Ta6Nb5Au", "space_group": "Immm", "property": "Mössbauer parameters", "of": {"nucleus": "197Au"}, "method": {"name": "r²SCAN", "program": "dft", "known_error": "Those of linear gold(I) were 11 to 38% too small, and those of square-planar gold(III) up to 1.9 mm/s off, most of all where the measured one is near zero."}, "notes": ["Spin–orbit coupling is left out, which can move the gradients at and beside Ta and Au. In our tests it moved some heavy elements' by next to nothing, and Bi's in Bi₂Se₃ by over half.", "Where the asymmetry is near 1, the signs and Vzz's axis say little.", "The line was fitted to shifts from −1.47 to +2.45 mm/s, so one outside that range may be further off."], "values": {"sites": {"Au": {"isomer_shift_mm_per_s": null, "quadrupole_splitting_mm_per_s": -0.3, "Vzz_1e21_V_per_m2": -2.54, "asymmetry": 0.86, "Vzz_axis": "along c"}}}, "structure": {"cell": {"a": 4.766, "b": 9.245, "c": 9.766}, "sites": [["Ta", "4g", 0, 0.2477, 0], ["Ta", "8l", 0, 0.2528, 0.3298], ["Nb", "2b", 0, 0.5, 0.5], ["Nb", "4i", 0, 0, 0.1673], ["Nb", "4j", 0.5, 0, 0.3322], ["Au", "2c", 0.5, 0.5, 0]], "relaxed_in": "r²SCAN", "starting_structure": "a calculated one from the Alexandria database"}, "ground_state": {"method": "r²SCAN", "program": "dft", "energy_above_hull_meV_per_atom": 35, "magnetic_order": "none"}, "notes_on_the_results": {"notes": ["The parameters are for atoms at rest. Velocities are for the γ ray of 77.3 keV. The splitting has the sign of eQVzz, for the ground level's tabulated quadrupole moment Q of +547 mb (Stone, IAEA, INDC(NDS)-0833, 2021).", "At Au the isomer shift comes out as +4.41 mm/s.", "By Löwdin's projections in the DFT code, Au's d orbitals hold 9.40 electrons, and dxy + dx²−y² − (dxz + dyz)/2 − dz² is −0.01, with z along the axis of Vzz. These counts move charge from anions to cations, so they compare only between sites with like neighbours, and to about 0.03 electron. A positive imbalance makes Vzz more positive, but uneven p orbitals, which aren't counted, often outweigh it.", "The isomer shift is against a source in Pt, from the density at the nucleus by a straight line that is fitted to the measured shifts of 12 sites. It misses those by nearly a fifth of their range, so the shift isn't given as a value."]}, "run_times": {"this_property": ["r²SCAN single point with electric field gradients (12 atoms, 1,029 k-points): 2.8 min on 4 vCPUs (Intel Xeon).", "r²SCAN single point with electric field gradients on a coarser k-mesh as a check (12 atoms, 540 k-points): 1.8 min on 4 vCPUs (Intel Xeon).", "r²SCAN single point (12 atoms, 540 k-points): 19 s on 16 vCPUs (AMD EPYC).", "Together these used 24 vCPU-minutes."]}}